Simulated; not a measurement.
{"formula": "Na2SrGeS4", "space_group": "R3c", "property": "relaxed structure and ground state", "method": {"name": "AM05", "program": "VASP 6.6.1", "in_general": "The crystal is relaxed with density functional theory in VASP, a plane-wave PAW code, using AM05, a GGA functional, with spin. DFT starts from a learned potential's guess (PET-MAD or PET-OMat) where that lies near the starting structure, and from the starting structure too where the guess goes far. A few collinear magnetic orders are tried wherever a moment survives, and the relaxation keeps the starting symmetry unless such an order lowers it. All this is at 0 K, for perfectly ordered crystals, without zero-point energy, spin–orbit coupling, a Hubbard U or long-range dispersion forces. VASP gives the energies, forces and stresses, and our own optimiser moves the atoms and the cell, with the stress corrected for the finite cutoff."}, "values": {"volume_Å3_per_atom": 23.49, "density_g_per_cm3": 2.96, "band_gap_eV": 2.69, "least_direct_gap_eV": 2.69, "magnetic_order": "none"}, "structure": {"cell": {"a": 23.717, "c": 6.944}, "sites": [["Na", "18b", 0.0071, 0.465, 0], ["Na", "18b", 0.0687, 0.358, 0.8068], ["Sr", "18b", 0.1446, 0.0108, 0.2688], ["Ge", "18b", -0.0009, 0.1897, 0.7727], ["S", "18b", 0.0015, 0.2521, 0.5277], ["S", "18b", 0.0082, 0.1058, 0.675], ["S", "18b", 0.0726, 0.2521, 0.989], ["S", "18b", 0.1873, 0.4273, 0.6061]], "relaxed_in": "AM05", "starting_structure": "a measured one from the Crystallography Open Database", "before_relaxation": {"space_group": "R3c", "cell": {"a": 23.543, "c": 6.946}, "sites": [["Na", "18b", 0.0043, 0.465, 0], ["Na", "18b", 0.0636, 0.3544, 0.8247], ["Sr", "18b", 0.1475, 0.0087, 0.2852], ["Ge", "18b", 0.0008, 0.1892, 0.7867], ["S", "18b", 0.0023, 0.2504, 0.5418], ["S", "18b", 0.0067, 0.1022, 0.6912], ["S", "18b", 0.0779, 0.2486, 0.9951], ["S", "18b", 0.1849, 0.4273, 0.6203]]}}, "measured": ["Measured at an unlisted temperature: a = 23.543 Å and c = 6.946 Å (Wu et al., Chemical Science, 2019; COD 1550650). The relaxed volume is 1.4% larger. In the measured cell, the relaxed fractional coordinates put every atom within 0.19 Å of its measured place. One Na atom's 2 nearest Na in the measured crystal lie at a mean of 3.26 Å, and in the relaxed one the same atoms lie at a mean of 3.39 Å. Either the calculation or the measurement may be at fault, since published coordinates are often much less sure than the cell."], "notes_on_the_results": {"notes": ["Relaxed Na₂SrGeS₄: space group R3c, 48 atoms in the primitive cell, 23.49 Å³ per atom, 2.96 g/cm³", "Neighbours: Na1 has 6 S at 2.83 to 3.03 Å [NaS₆ octahedron, angles 76 to 100°]. Na2 has 6 S at 2.82 to 3.35 Å. Sr has 7 S at 2.98 to 3.22 Å. Ge has 4 S (2 at 2.21, 1 at 2.23 and 1 at 2.24 Å) [GeS₄ tetrahedron, angles 103 to 114°]. S1 has 1 Ge at 2.24 Å, 5 Na (4 at 2.88 to 2.97 and 1 at 3.35 Å) and 1 Sr at 3.22 Å. S2 has 1 Ge at 2.21 Å and 3 Sr (1 at 2.98, 1 at 3.03 and 1 at 3.04 Å). S3 has 1 Ge at 2.21 Å, 4 Na at 2.85 to 3.11 Å and 1 Sr at 3.16 Å. S4 has 1 Ge at 2.23 Å, 3 Na (1 at 2.82, 1 at 2.83 and 1 at 3.03 Å) and 2 Sr at 3.09 and 3.12 Å. The shortest Na–Na distance is 3.39 Å, Na–Ge 3.43 Å, Sr–Ge 3.66 Å and Na–Sr 3.67 Å.", "DFT ends in this structure both from the starting structure and from a learned potential's guess.", "Elemental S couldn't be calculated in AM05, so there is no formation energy.", "Magnetism: no moments survive from a start with parallel spins.", "Band gap (AM05): 2.69 eV, direct, at Γ."]}, "run_times": {"this_calculation": ["The learned potential PET-MAD, first guess at the structure, which DFT may not use (48 atoms): 16 s on 4 vCPUs (Intel Xeon).", "VASP, AM05 single point, 3 runs (48 atoms): from 3.0 min (5 k-points, spin-polarised, light settings) to 5.7 min (20 k-points) on 32 vCPUs (AMD EPYC), summing to 12 min.", "The learned potential PET-OMat, finite-difference Hessian to precondition DFT's relaxation, 2 runs (48 atoms): 15 to 17 s each on 4 vCPUs (Intel Xeon).", "VASP, AM05 relaxation, 2 runs (48 atoms): 18 min (5 k-points, 4 steps) and 20 min (4 k-points, 5 steps) on 32 vCPUs (AMD EPYC).", "VASP, AM05 single point with band energies (48 atoms, 8 k-points, bands at 29 k-points): 12 min on 32 vCPUs (AMD EPYC).", "Together these used 33 vCPU-hours."]}}